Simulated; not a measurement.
{"formula": "LaSe2", "space_group": "P4bm", "property": "band gap", "method": {"name": "HSE06, without phonons or spin–orbit coupling, but for the values that name the coupling", "program": "dft", "known_error": "In our tests on 27 semiconductors to which it gave under 1 eV, HSE06 missed the measured gap by 0.2 eV on average."}, "notes": ["HSE06's band edges were sought on its k-mesh, at points where the ground state's bands lie at or near their edges, and where its own levels pointed to a narrower gap. So a place that symmetry doesn't fix is usually taken from those bands, and is only rough.", "Coordinates of k are in the reciprocal axes of the conventional cell."], "structure": {"cell": {"a": 8.51, "c": 8.592}, "sites": [["La", "2a", 0, 0, 0], ["La", "2b", 0.5, 0, 0.0032], ["La", "4c", 0.2375, 0.7375, 0.5545], ["Se", "2a", 0, 0, 0.6401], ["Se", "2b", 0.5, 0, 0.6455], ["Se", "4c", 0.2466, 0.7466, 0.9117], ["Se", "8d", 0.0379, 0.2535, 0.2759]], "relaxed_in": "r²SCAN+rVV10", "starting_structure": "a guess, made by putting other elements into another crystal's structure, and relaxing or resizing it with learned potentials"}, "values": {"band_gap_eV": 0.71, "gap_type": "indirect", "valence_top_at": "near k = (0.28, 0.28, 0.45)", "conduction_bottom_at": "Γ", "least_direct_gap_eV": 1.22, "least_direct_gap_at": "Γ", "band_gap_with_spin_orbit_eV": 0.7}, "measured": ["Measured on LaSe2 (P21/c): band gap 1.06 eV (film, optical transmission)."], "ground_state": {"method": "r²SCAN+rVV10", "program": "dft", "energy_above_hull_meV_per_atom": 0, "band_gap_eV": 0.47, "magnetic_order": "none"}, "notes_on_the_results": {"notes": ["The gap with spin–orbit coupling is HSE06's, less the 0.01 eV that the coupling takes from the gap in r²SCAN on this structure."]}, "run_times": {"this_property": ["HSE06 single point with band energies (24 atoms, 32 k-points, bands at 3 k-points): 1.8 min on 32 vCPUs (AMD EPYC).", "r²SCAN single point, 2 runs (24 atoms): 35 s (54 k-points) and 50 s (3×3×3 k-mesh) on 4 vCPUs (Intel Xeon).", "r²SCAN single point with band energies, 3 runs (24 atoms, 36 k-points): from 18 s (bands at 11 k-points) to 58 s (bands at 47 k-points) on 16 vCPUs, summing to 97 s.", "r²SCAN+SOC single point with band energies (24 atoms, 36 k-points, with a search for the band edges over many further k-points): 7.5 min on 16 vCPUs (Intel Xeon).", "Together these used 3.5 vCPU-hours.", "Of these, the runs added for a study of the band edges with spin–orbit coupling (methods run: r²SCAN, r²SCAN+SOC) used 2.5 vCPU-hours.", "A calculation may also rest on runs that weren't added for it."]}}